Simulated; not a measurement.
{"formula": "MgGeTeO6", "space_group": "P-31c", "property": "point defect", "of": {"defect": "Al on Ge's site"}, "method": {"name": "DD-RSH-CAM supercell at one k-point, with the atoms held where r²SCAN left them after a search in PBEsol, and corrected for its size", "program": "VASP 6.6.1, with our DFT code for the band gap and the permittivities, and pydefect 0.10.1 for the correction", "known_error": "Four deep acceptors' levels were 0.4 to 1.2 eV deeper than measured."}, "notes": ["Charges from +3 to −1 were calculated, in a supercell of 72 atoms whose images lie 9.9 Å apart. There, at one mean-value k-point, away from Γ, VASP relaxed 15 defect structures with PBEsol, and then, with r²SCAN, the best at each charge that the defect held. A relaxation stops, often at its first step in the second functional, once it is predicted to gain under 4 meV more in the first or 8 meV in the second, and that gain is counted. One that runs out of steps may have up to 50 meV left. The size correction (after Kumagai and Oba) uses a static permittivity of 7.8 to 10.6 by axis.", "VASP then ran DD-RSH-CAM on three of the defect's structures and on the perfect cell, with the atoms held. Those are the states that were stable in r²SCAN or might become so, and the hybrid hasn't tested any other charge. The valence-band top is the perfect cell's highest level, moved by r²SCAN's step from its k-point to the true top, and the gap of 6.6 eV is DD-RSH-CAM's by our DFT code. These values leave out spin–orbit coupling, which hardly changes the ground state's gap. DD-RSH-CAM's share of exact exchange falls from 100% at short range to 29% at long range, which is the inverse of the crystal's electronic permittivity, and is half way between at 0.3 Å.", "Only the nearest neighbours are listed, so longer bonds may be left out.", "In our tests on nine oxides of Zn, Cd or main-group metals, DD-RSH-CAM's gap was always wider than the measured one, by 0.7 eV on average. So this gap may be too wide, and levels may lie nearer one edge or both than is given.", "The remaining notes are on the crystal's structure and ground state.", "The gap in r²SCAN is typically 20 to 30% too narrow, by our tests."], "caution": "Some of these results are doubtful; see the notes after them.", "structure": {"cell": {"a": 4.969, "c": 9.096}, "sites": [["Mg", "2b", 0, 0, 0], ["Ge", "2c", "1/3", "2/3", 0.25], ["Te", "2d", "2/3", "1/3", 0.25], ["O", "12i", 0.0045, 0.359, 0.1354]], "relaxed_in": "r²SCAN", "starting_structure": "a calculated one from the Alexandria database"}, "values": {"host_band_gap_eV": 6.58, "stable_charges": [0, -1], "further_charges_may_be_stable": true, "transition_levels": [{"charges": "0/-1", "above_valence_band_eV": 2.46, "below_conduction_band_eV": 4.12}]}, "ground_state": {"method": "r²SCAN", "program": "our DFT code", "energy_above_hull_meV_per_atom": 0, "magnetic_order": "none"}, "notes_on_the_results": {"notes": ["As the Fermi level rises through the gap, the defect's charge goes from 0 to −1. (0/−1) lies 2.46 eV above the valence-band top and 4.12 eV below the conduction-band bottom. No positive state was found to be stable in the gap (but no starting structure put a second hole into the first one's distortion).", "Counting from the valence-band top, the study from r²SCAN's energies, in HSE06's gap of 4.7 eV, has (0/−1) at 1.68 eV. That puts (0/−1) 3.05 eV below HSE06's conduction-band bottom. That study's energy at a charge of 0 isn't plain r²SCAN's, whose self-interaction tends to spread a carrier. The trapped hole's energy is taken from its orbital, as calculated in the same structure without that carrier.", "At a charge of −1, it has 6 O at 1.90 Å, where Ge had 6 O at 1.90 Å. At a charge of 0, with one unpaired electron and 79% of the atoms' spin on one O, it has 6 O at 1.85 to 1.97 Å, where Ge had 6 O at 1.90 Å.", "At a charge of 0, DD-RSH-CAM leaves a force of 1.4 eV/Å, net of any in the perfect cell, on an atom, so that state might gain up to some tenths of an eV by relaxing. With self-interaction taken out, the study in r²SCAN traps a hole 1.68 eV from the valence-band top, at a charge of 0. Methods can differ by half an eV or more on such a carrier, even on one structure.", "At a charge of +1, r²SCAN's own state would be stable. It is left out, since this method can't put a further hole's energy on the same footing as the trapped first one's, so the defect may well turn positive."]}, "run_times": {"this_property": ["Our DFT code, r²SCAN DFPT permittivity and Born charges with their ground state (18 atoms, 75 k-points, further k-points of its own for the field's response): 13 s on 16 vCPUs (AMD EPYC).", "Our DFT code, RPA@r²SCAN dielectric matrix at one q-point with its ground state (18 atoms, 4 k-points, 811 empty bands, 150 eV screening cutoff): 14 s on 16 vCPUs (AMD EPYC).", "Our DFT code, DD-RSH-CAM single point (18 atoms, 32 k-points): 18 s on 16 vCPUs (AMD EPYC).", "Our DFT code, DD-RSH-CAM's screened stand-in single point with band energies (18 atoms, 32 k-points, bands at 3 k-points): 44 s on 16 vCPUs (AMD EPYC).", "Our DFT code, r²SCAN single point (18 atoms, 75 k-points): 8 s on 4 vCPUs (Intel Xeon Platinum 8488C).", "Our DFT code, HSE06 single point with band energies (18 atoms, 32 k-points, bands at 3 k-points): 45 s on 16 vCPUs (Intel Xeon Platinum 8488C).", "Our DFT code, r²SCAN single point with band energies (18 atoms, 144 k-points, bands at 4 k-points): 15 s on 4 vCPUs (Intel Xeon 6975P-C).", "Our DFT code, r²SCAN DFPT Γ-point phonons, permittivity and Born charges with their ground state (18 atoms, 75 k-points, further k-points of its own for the field's response): 29 s on 16 vCPUs (AMD EPYC).", "pydefect, finite-size charge corrections, 25 runs: 2 s each on 4 vCPUs, summing to 50 s.", "Its runs, timed or not, include those on the perfect crystal, and the semilocal search for the defect's structures."]}}